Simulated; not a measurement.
{"formula": "Li3TlTiS4", "space_group": "P-43m", "property": "point defect", "of": {"defect": "Li on Ti's site"}, "method": {"name": "r²SCAN+rVV10 supercell at one k-point, searched from several starting structures in PBEsol, corrected for its size, and set against HSE06's band edges", "program": "VASP 6.6.1, with our DFT code for the band edges and the permittivity, and pydefect 0.10.1 for the correction"}, "notes": ["Charges from +3 to −3 were calculated, in a supercell of 54 atoms whose images lie 10.5 Å apart. There, at one mean-value k-point, away from Γ, VASP relaxed 24 defect structures with PBEsol, and then, with r²SCAN+rVV10, the best at each charge that the defect held. A relaxation stops, often at its first step in the second functional, once it is predicted to gain under 4 meV more in the first or 8 meV in the second, and that gain is counted. One that runs out of steps may have up to 50 meV left. The size correction (after Kumagai and Oba) uses a static permittivity of 7.6.", "The remaining notes are on the crystal's structure and ground state.", "The gap in r²SCAN+rVV10 is typically 20 to 30% too narrow, by our tests."], "caution": "Some of these results are doubtful; see the notes after them.", "values": {"stable_charges": null, "transition_levels": null, "formation_energy_with_fermi_level_at_valence_band_top_eV": null, "formation_energy_with_fermi_level_in_mid_gap_eV": null}, "structure": {"cell": {"a": 6.075}, "sites": [["Li", "3c", 0, 0.5, 0.5], ["Tl", "1a", 0, 0, 0], ["Ti", "1b", 0.5, 0.5, 0.5], ["S", "4e", 0.2869, 0.2869, 0.2869]], "relaxed_in": "r²SCAN+rVV10", "starting_structure": "a calculated one, made by putting other elements into a structure from the Materials Project or the Crystallography Open Database and relaxing it with the learned potential PET-OMat"}, "ground_state": {"method": "r²SCAN+rVV10", "program": "our DFT code", "energy_above_hull_meV_per_atom": 75, "magnetic_order": "none"}, "notes_on_the_results": {"notes": ["The band edges are HSE06's, by our DFT code, 3.6 eV apart. Aligned by the mean electrostatic potential, HSE06's valence-band top lies 0.31 eV below r²SCAN+rVV10's, and its conduction-band bottom 0.39 eV above r²SCAN+rVV10's, whose gap is 2.91 eV with the supercell's settings. These values leave out spin–orbit coupling, which narrows the ground state's gap by 0.07 eV. Unless it is said below, a deep level stays put while those edges move, so its depth changes by that edge's shift.", "The defect's levels aren't settled, since at a charge of +3 the whole cell rearranged. Started from the same rearrangement, the perfect supercell gains nothing that matters in PBEsol, so the rearrangement is the defect's own, and reaches too far for this cell.", "The study goes on without counting those runs of the defect, so none of the numbers below is settled. As the Fermi level rises through the gap, the defect's charge goes from +3 to +2, then +1, then −1, then −3. (+3/+2) lies 0.14 eV above the valence-band top and 3.47 eV below the conduction-band bottom. (+2/+1) lies 0.73 eV above the valence-band top and 2.87 eV below the conduction-band bottom. (+1/−1) lies 2.02 eV above the valence-band top and 1.58 eV below the conduction-band bottom. It takes more than one electron at once (negative U), and there the charge 0 lies 0.30 eV higher. (−1/−3) lies 2.57 eV above the valence-band top and 1.03 eV below the conduction-band bottom. It takes more than one electron at once (negative U), and there the charge −2 lies 0.13 eV higher.", "At a charge of −3, it has 4 S at 2.38 Å and 6 Li at 2.81 to 2.86 Å, where Ti had 4 S at 2.24 Å and 1 Li at 3.04 Å. At a charge of −1, it has 4 S at 2.27 to 2.34 Å and 1 Li at 2.49 Å, where Ti had 4 S at 2.24 Å, and lies 0.6 Å off the site, and 2 S atoms have moved 0.7 to 0.8 Å off their sites, and two S have formed a bond of 2.17 Å. At a charge of +1, it has 4 S at 2.32 to 2.60 Å, where Ti had 4 S at 2.24 Å (of which 3 S are now 4.87 to 5.09 Å away), and lies 4.3 Å off the site, and one S atom has moved 1.6 Å towards the defect's site, and two S have formed a bond of 2.08 Å. At a charge of +2, with one unpaired electron and 66% of the atoms' spin on two S, it has 4 S at 2.46 to 2.57 Å, where Ti had 4 S at 2.24 Å (of which 3 S are now 4.54 to 4.80 Å away), and lies 4.3 Å off the site, and one S atom has moved 2.0 Å towards the defect's site, and two S have formed a bond of 2.05 Å. At a charge of +3, it has 6 S at 2.59 to 3.09 Å, 1 Tl at 2.83 Å and 1 Li at 2.87 Å, where Ti had 4 S at 2.24 Å and 1 Li at 3.04 Å, and lies 2.9 Å off the site, and one S atom has moved 2.1 Å towards the defect's site, and two S have formed a bond of 2.06 Å.", "Formation energy, not settled: 1.41 eV with the Fermi level in mid-gap (−1.26 eV at the valence-band top and −2.02 eV at the conduction-band bottom), under the conditions of growth that favour the defect most, with chemical potentials, counted from the elements at 0 K, of −2.22 eV for Li and −4.70 eV for Ti, in equilibrium with solid Li₂S from the Materials Project, solid Li₂TiS₃ from Alexandria, solid Tl₄TiS₄ from the Materials Project and solid LiTlS₂ (structure by analogy). Under the conditions that favour it least, it costs 1.45 eV more. Where the energy is below zero, the defect would form until it had moved the Fermi level. These energies put the crystal 75 meV per atom above its competing phases of other formulas, so it is taken as level with them, which narrows the chemical potentials' range or fixes them.", "At a charge of 0 the defect can capture an electron from the conduction-band bottom, which frees 1.88 eV. Its luminescence isn't settled, since its levels aren't, so these numbers are only for information. The atoms then rearrange, by 16.6 amu^½ Å in mass-weighted distance, and give 1.15 eV to phonons, so the emission peaks at 0.73 eV. Of that relaxation, 0.21 eV is the correction for the cell's size, mostly for the ions' polarisation beyond it. The motion and its forces are only those within the cell. An atom moves by 1.5 Å or more, so that distance is too long if a like site lies nearer. By the forces that set off that motion, the phonons' mean energy is 23 meV, and so the Huang–Rhys factor is 49. That makes the band 0.39 eV wide at half its height in the cold, and 0.59 eV at 300 K. The two states' parabolas cross 0.11 eV up, which is the classical barrier to capture without light. Any error in HSE06's gap passes into these energies. This capture is at the level (0/−1), 1.72 eV above the valence-band top and 1.88 eV below the conduction-band bottom. That isn't among the levels above, since the state at a charge of 0 misses being stable by 0.30 eV where it comes nearest. In that state, with one unpaired electron and 75% of the atoms' spin on two S, it has 4 S at 2.31 to 2.62 Å, where Ti had 4 S at 2.24 Å (of which 3 S are now 4.84 to 5.35 Å away), and lies 4.3 Å off the site, and one S atom has moved 1.2 Å towards the defect's site, and two S have formed a bond of 2.09 Å.", "At a charge of +3 and +1 at least one starting structure didn't settle, or rearranged the whole cell, and is left out. That near the valence-band top, and at so high a charge, (+3/+2) may not lie in the gap at all, given the error of the correction for the cell's size.", "These further numbers aren't settled. Another state at a charge of +3 isn't counted, since the whole cell rearranged. If it is counted, then by r²SCAN+rVV10's own states, at +3, +2, +1, 0, −1, −2 and −3, (+3/+2) lies 0.65 eV above the valence-band top.", "At a charge of +1, +2 and +3 it has moved so far that it is really an interstitial beside a vacancy. This Li has no valence electron left to give once the defect's charge is −3, so at −1, +1 and +3 the further holes are on the host's atoms. Only the nearest neighbours are listed, so longer bonds may be left out."], "on_the_method": {"known_error": "This sort of defect wasn't checked systematically, but donors' levels deeper than 0.1 eV were 0.4 eV from measured ones on average, and anion vacancies' 0.6 eV; formation energies were 0.5 eV off for Schottky and Frenkel pairs, nearly all in halides, and a like calculation of neutral oxygen vacancies was 0.8 eV off."}}, "run_times": {"this_property": ["Our DFT code, r²SCAN single point, 2 runs (9 atoms): 7 s (256 k-points) and 8 s (54 k-points) on 4 vCPUs (AMD EPYC).", "Our DFT code, r²SCAN single point with band energies, 3 runs (9 atoms): from 8 s (54 k-points, bands at 19 k-points) to 8 s (5×5×5 k-mesh, bands at 4 k-points) on 4 vCPUs, summing to 24 s.", "Our DFT code, HSE06 single point with band energies, 2 runs (9 atoms, 54 k-points): 23 s (bands at 2 k-points) and 30 s (bands at 1 k-point) on 16 vCPUs (Intel Xeon).", "Our DFT code, r²SCAN DFPT Γ-point phonons, permittivity and Born charges with their ground state (9 atoms, 5×5×5 k-mesh, further k-points of its own for the field's response): 20 s on 16 vCPUs (Intel Xeon).", "pydefect, finite-size charge corrections, 33 runs: 2 to 3 s each on 4 vCPUs, summing to 73 s.", "Its runs, timed or not, include those on the perfect crystal, and any on an element, but not those behind its hull of competing phases."]}}